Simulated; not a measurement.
{"formula": "Mg14TiCu", "space_group": "Amm2", "property": "magnetic ground state among collinear orders", "method": {"name": "r²SCAN", "program": "dft", "known_error": "On metals with no moment on V to Ni or in an f shell in our tests, it told rightly whether a magnet has a net moment or is an antiferromagnet in 4 of 7, gave moments to 7 of 18 that have no magnetic order, and made weak magnets' moments several times too large. Its competing phases and elements may have used any of our builds. Put on one zero, their energies agreed within 0.13 meV per atom in nine of ten, but about one magnetic run in fifty ended in another state."}, "notes": ["The moments are spins alone, and a site's is that within a sphere whose radius is about 0.4 of its atom's shortest bond.", "r²SCAN can give a metal moments that are too large, or that the real one lacks, and can choose the wrong order."], "caution": "Some of these results are doubtful; see the notes after them.", "values": {"magnetic_order": "antiferromagnetic", "kind_of_order_is_decided_in_this_method": true, "net_moment_μB_per_formula_unit": 0.0, "site_moments_μB": {"Ti": [1.53, -1.53]}, "list_of_orders": [{"order": "the ground state's order (spins opposed in none of the Ti–Ti pairs at 6.19 Å, all at 6.27 Å and all at 10.01 Å)", "energy_meV_per_magnetic_atom": -60}, {"order": "spins opposed in none of the Ti–Ti pairs at 6.19 Å, none at 6.27 Å and all at 10.01 Å", "energy_meV_per_magnetic_atom": -41}, {"order": "spins opposed in none of the Ti–Ti pairs at 6.19 Å, all at 6.27 Å and none at 10.01 Å", "energy_meV_per_magnetic_atom": -39}, {"order": "spins opposed in all of the Ti–Ti pairs at 6.19 Å, half at 6.27 Å and all at 10.01 Å", "energy_meV_per_magnetic_atom": -33}, {"order": "parallel spins", "energy_meV_per_magnetic_atom": 0}]}, "structure": {"cell": {"a": 9.951, "b": 6.216, "c": 10.948}, "sites": [["Mg", "2a", 0, 0, 0], ["Mg", "2a", 0, 0, 0.4987], ["Mg", "4c", 0.2502, 0, 0.6631], ["Mg", "4c", 0.268, 0, 0.1574], ["Mg", "4d", 0, 0.2466, 0.2505], ["Mg", "4e", 0.5, 0.2417, 0.7559], ["Mg", "8f", 0.2618, 0.2497, 0.9179], ["Ti", "2b", 0.5, 0, 0.5084], ["Cu", "2b", 0.5, 0, 0.9936]], "relaxed_in": "r²SCAN", "starting_structure": "a calculated one from the Alexandria database"}, "ground_state": {"method": "r²SCAN", "program": "dft", "energy_above_hull_meV_per_atom": 80}, "notes_on_the_results": {"notes": ["By their coarse meshes of k-points, the list's energies can be several meV off.", "Spins are parallel out to 6.22 Å, and opposed in all of the Ti–Ti pairs at 6.29 Å. The spins form alternating (102) layers, 4.8 Å apart.", "This is the lowest state found from seven collinear starts. The list's distances and energies, per Ti, are from rougher runs with fewer k-points, on the structure relaxed from parallel spins. With the two compared states relaxed and with the full k-points, this state lies 64 meV per Ti below parallel spins. The list leaves out further states, from −12.9 up."]}}